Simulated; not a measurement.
{"formula": "Eu2Ir3Ga9", "space_group": "Cmcm", "property": "Bader charges", "method": {"name": "r²SCAN, with Bader's analysis of the density", "program": "our DFT code", "known_error": "In our tests on over 100 crystals, our DFT code's and VASP's mean charges of an element differed by 0.01 e in the median, and by about 0.3 e at most, in perchlorates, where our DFT code's match a calculation with all the electrons."}, "notes": ["Sites are numbered by element in the order of the structure's list, and are given only where an element's atoms differ by 0.05 e or more.", "A Bader charge is not an oxidation state: in a salt it's usually smaller, and in an alloy it also counts how the atoms share the space.", "Our own script averages the atoms' charges, and gives any maximum of the density on a bond between two like atoms of a non-metal or metalloid to those atoms.", "Electrons between the atoms, as in an electride, count as an atom's unless the density has a maximum there.", "The values leave out spin–orbit coupling.", "The remaining notes are on the crystal's structure and ground state.", "r²SCAN puts Eu's filled 4f levels too high, which narrows the gap of a compound of divalent Eu or closes it, and its volume can be 5% too small. It also binds trivalent Eu too weakly, by about 0.6 eV for each Eu atom beyond its usual error, in our test against measurement.", "r²SCAN can choose the wrong magnetic order in a metal."], "values": {"mean_charges_e": {"Eu": 1.28, "Ir": -1.44, "Ga": 0.19}, "charges_of_unlike_sites_e": {"Ga1": 0.08, "Ga2": 0.29, "Ga3": 0.09, "Ga4": 0.22}, "mean_basin_volumes_Å3": {"Eu": 17.9, "Ir": 22.6, "Ga": 15.0}}, "structure": {"cell": {"a": 13.029, "b": 7.568, "c": 9.688}, "sites": [["Eu", "8g", 0.1647, 0.1672, 0.25], ["Ir", "4a", 0, 0, 0], ["Ir", "8e", 0.3294, 0, 0], ["Ga", "4c", 0, 0.8701, 0.25], ["Ga", "8f", 0, 0.3358, 0.0608], ["Ga", "8g", 0.1033, 0.5611, 0.25], ["Ga", "16h", 0.1654, 0.1688, 0.574]], "relaxed_in": "r²SCAN", "starting_structure": "a calculated one from the Materials Project"}, "ground_state": {"method": "r²SCAN", "program": "our DFT code", "energy_above_hull_meV_per_atom": 0, "magnetic_order": "antiferromagnetic"}, "run_times": {"this_property": ["Our DFT code, r²SCAN single point with Bader charges (28 atoms, 192 k-points, spin-polarised): 4.0 min on 16 vCPUs (AMD EPYC)."]}}